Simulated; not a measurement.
{"formula": "Li6Nb2O7", "space_group": "P-1", "property": "relaxed structure and formation energy", "method": {"name": "r²SCAN", "program": "dft", "known_error": "On oxides and halides in our tests, it missed measured formation enthalpies by 0.07 eV per atom and volumes by 1% on average. Its competing phases and elements may have used any of our builds. Put on one zero, their energies agreed within 0.13 meV per atom in nine of ten, but about one magnetic run in fifty ended in another state."}, "notes": ["A learned potential took the relaxation's first steps, and DFT finished it. No distortion of lower symmetry was looked for, except any that an order of spins or orbitals brings, so the crystal may be unstable against one.", "The hull is built from a list of measured and predicted phases of these elements, in the same method. Most of those were relaxed by a learned potential and then loosely by DFT, which in a few left the potential's cell as it was.", "In our tests the cohesive energies of 22 transition metals missed by 0.4 eV per atom on average, and a compound carries its elements' errors in proportion.", "A label such as Li1 counts that element's sites, in the structure's order.", "The formation energy is relative to bcc Li, bcc Nb and O₂ molecules.", "Our list of phases has no other structure of this formula, so none was compared."], "caution": "Some of these results are doubtful; see the notes after them.", "structure": {"cell": {"a": 5.154, "b": 5.253, "c": 5.937, "alpha": 85.35, "beta": 70.21, "gamma": 76.77}, "sites": [["Li", "2i", 0.2507, 0.5789, 0.4518], ["Li", "2i", 0.2565, 0.1155, 0.1548], ["Li", "2i", 0.3135, 0.1348, 0.688], ["Nb", "2i", 0.2732, 0.6286, 0.9397], ["O", "1a", 0, 0, 0], ["O", "2i", 0.0015, 0.4837, 0.2298], ["O", "2i", 0.4698, 0.7561, 0.1458], ["O", "2i", 0.4877, 0.7522, 0.6389]], "relaxed_in": "r²SCAN", "before_relaxation": {"source": "a calculated one from the Open Quantum Materials Database", "space_group": "P-1", "cell": {"a": 5.15, "b": 5.237, "c": 5.91, "alpha": 87.11, "beta": 71.75, "gamma": 77.73}, "sites": [["Li", "2i", 0.25, 0.5815, 0.4493], ["Li", "2i", 0.2614, 0.1203, 0.1596], ["Li", "2i", 0.3016, 0.1346, 0.6861], ["Nb", "2i", 0.2728, 0.6282, 0.937], ["O", "1a", 0, 0, 0], ["O", "2i", 0.0052, 0.49, 0.2352], ["O", "2i", 0.4731, 0.759, 0.1484], ["O", "2i", 0.4858, 0.7531, 0.6378]]}}, "values": {"formation_energy_eV_per_atom": -2.435, "energy_above_hull_meV_per_atom": 66, "cohesive_energy_eV_per_atom": 5.25, "band_gap_eV": 0.43, "gap_is_direct": false, "least_direct_gap_eV": 0.57, "density_g_per_cm3": 3.83, "volume_Å3_per_atom": 9.82, "magnetic_order": "none", "dimensions_of_bonding": 3, "is_polar": false, "nearest_neighbours_Å": {"Nb–O": 1.91, "Li–O": 1.92}, "neighbours": {"Li1": "5 O at 1.93 to 2.28 Å [LiO₅ square pyramid]", "Li2": "5 O (4 at 1.95 to 2.06 and 1 at 2.32 Å) [LiO₅ square pyramid]", "Li3": "5 O at 1.92 to 2.24 Å [LiO₅ square pyramid]", "Nb": "6 O at 1.91 to 2.19 Å and 1 Nb at 2.71 Å [NbO₆ octahedron, uneven bonds, angles 80 to 100°]", "O1 and O2": "4 Li at 1.95 to 2.28 Å and 2 Nb at 2.04 to 2.19 Å", "O3": "4 Li at 1.92 to 2.06 Å and 2 Nb at 2.06 and 2.14 Å", "O4": "1 Nb at 1.91 Å and 5 Li (3 at 1.93 to 2.01 and 2 at 2.27 to 2.32 Å)"}, "shortest_distances_of_other_pairs_Å": {"Li–Li": 2.64, "Li–Nb": 2.82}, "lowest_mixture_of_other_formulas": [{"formula": "Li8Nb2O9", "space_group": "P-1", "share_of_atoms": 0.633, "formation_energy_eV_per_atom": -2.539, "structure_is_from": "the Materials Project"}, {"formula": "LiNbO2", "space_group": "P6_3/mmc", "share_of_atoms": 0.267, "formation_energy_eV_per_atom": -2.607, "structure_is_from": "the Materials Project"}, {"formula": "Li2O", "space_group": "Fm-3m", "share_of_atoms": 0.1, "formation_energy_eV_per_atom": -1.982, "structure_is_from": "the Materials Project"}], "energy_above_that_mixture_meV_per_atom": 66}, "notes_on_the_results": {"notes": ["With a gap as narrow as this crystal's, r²SCAN can put the wrong valley lowest, as it does in Ge.", "Through their 5 O, Li1 and Li3 each share edges with 5 Li and 3 Nb, and corners with 7 Li (Li–O–Li 94 to 180°) and 2 Nb. Through its 5 O, Li2 shares edges with 4 Li and 4 Nb, and corners with 8 Li (Li–O–Li 100 to 180°) and 1 Nb. Through its 6 O, Nb shares edges with 10 Li and 2 Nb, and corners with 5 Li and 1 Nb (Nb–O–Nb 180°).", "No lower state came from starting with parallel or opposed spins.", "The band gap is indirect, from the zone-boundary point k = (0, 0.5, 0) to the zone-boundary point k = (0.5, 0, 0). The least direct gap lies at the zone-boundary point k = (0.5, 0, 0). Here k is in the reciprocal axes of the conventional cell.", "In r²SCAN, a gap as narrow as this crystal's is often half the real one, or less."]}, "run_times": {"relaxation_and_ground_state": ["The learned potential PET-MAD, first guess at the structure, which DFT may not use (15 atoms): 10 s on 4 vCPUs (Intel Xeon).", "r²SCAN single point, 4 runs (15 atoms): from 7 s (72 k-points, spin-polarised) to 10 s (280 k-points) on 16 vCPUs (AMD EPYC), summing to 37 s.", "r²SCAN single point (15 atoms, 100 k-points, light settings): 8 s on 4 vCPUs (AMD EPYC).", "r²SCAN relaxation (15 atoms, 140 k-points, 9 steps): 12 s on 16 vCPUs (AMD EPYC).", "r²SCAN single point with band energies, 3 runs (15 atoms, 168 k-points): from 6 s (bands at 45 k-points) to 12 s (bands at 467 k-points) on 16 vCPUs (AMD EPYC), summing to 25 s.", "Together these used 21 vCPU-minutes."]}}